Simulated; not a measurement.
{"series": "Ions by the loss of I from InI2X, in the gas", "what_changes": "the ligand X", "about": "These values are gathered from the members' own records, and the series may have further members that aren't given here. A pair of members is compared in the methods that have both. The methods disagree on it if two put it in opposite orders, each by more than any stated margin, and it's otherwise too close to tell if one is within that margin. Signs are counted likewise. A percentage is null where the mean size is within the margin. Agreement between methods doesn't show that they're right.", "quantities": [{"quantity": "the threshold at 0 K of dissociative attachment, with the electron on what is lost, in eV", "methods_and_checks": ["A threshold is the least energy that an electron has to bring for the parts at rest, with no barrier or resonance calculated, and a negative one means that the step gives out energy. Single points in PySCF, in a triple-zeta basis with diffuse functions (quadruple zeta for CCSD(T)), on ωB97X-D3(BJ) structures, with a shared spin–orbit shift and, unless the value is vertical, zero-point energy. A member may never have been made. Each ion has the lowest form that any start reached. Other isomers weren't searched for, and may lie lower. Thresholds of attachment aren't checked against measurements."], "members": [{"member": "e⁻ + InHI2 → InHI + I⁻ (X = H)", "ωB97M-V": -0.18, "PBE0-D3(BJ)": -0.18, "r²SCAN-D4": -0.26, "B2GP-PLYP-D3(BJ)": -0.09, "CCSD(T)": -0.17}, {"member": "e⁻ + InMeI2 → InMeI + I⁻ (X = Me)", "ωB97M-V": -0.14, "PBE0-D3(BJ)": -0.14, "r²SCAN-D4": -0.23, "B2GP-PLYP-D3(BJ)": -0.06, "CCSD(T)": -0.14}, {"member": "e⁻ + InFI2 → InFI + I⁻ (X = F)", "ωB97M-V": -0.43, "PBE0-D3(BJ)": -0.43, "r²SCAN-D4": -0.5, "B2GP-PLYP-D3(BJ)": -0.34, "CCSD(T)": -0.39}, {"member": "e⁻ + InClI2 → InClI + I⁻ (X = Cl)", "ωB97M-V": -0.4, "PBE0-D3(BJ)": -0.41, "r²SCAN-D4": -0.48, "B2GP-PLYP-D3(BJ)": -0.32, "CCSD(T)": -0.38}, {"member": "e⁻ + InI3 → InI2 + I⁻ (X = I)", "ωB97M-V": -0.43, "PBE0-D3(BJ)": -0.43, "r²SCAN-D4": -0.51, "B2GP-PLYP-D3(BJ)": -0.35, "CCSD(T)": -0.41}], "agreement": {"margin": 0.05, "all methods": {"on_each_member's_sign": {"agree": 5, "disagree": 0}, "on_each_pair's_order": {"agree": 6, "disagree": 0, "too_close_to_tell": 4}}, "PBE0-D3(BJ) against ωB97M-V": {"on_each_member's_sign": {"agree": 5, "disagree": 0}, "on_each_pair's_order": {"agree": 6, "disagree": 0, "too_close_to_tell": 4}, "mean_difference": -0.002, "mean_absolute_difference_as_percent_of_the_mean_size": 0.6, "mean_absolute_difference_in_changes_between_members_as_percent_of_their_mean_size": 2.4}, "r²SCAN-D4 against ωB97M-V": {"on_each_member's_sign": {"agree": 5, "disagree": 0}, "on_each_pair's_order": {"agree": 6, "disagree": 0, "too_close_to_tell": 4}, "mean_difference": -0.08, "mean_absolute_difference_as_percent_of_the_mean_size": 25.3, "mean_absolute_difference_in_changes_between_members_as_percent_of_their_mean_size": 4.8}, "B2GP-PLYP-D3(BJ) against ωB97M-V": {"on_each_member's_sign": {"agree": 5, "disagree": 0}, "on_each_pair's_order": {"agree": 6, "disagree": 0, "too_close_to_tell": 4}, "mean_difference": 0.084, "mean_absolute_difference_as_percent_of_the_mean_size": 26.6, "mean_absolute_difference_in_changes_between_members_as_percent_of_their_mean_size": 3.6}, "CCSD(T) against ωB97M-V": {"on_each_member's_sign": {"agree": 5, "disagree": 0}, "on_each_pair's_order": {"agree": 6, "disagree": 0, "too_close_to_tell": 4}, "mean_difference": 0.018, "mean_absolute_difference_as_percent_of_the_mean_size": 5.7, "mean_absolute_difference_in_changes_between_members_as_percent_of_their_mean_size": 10.8}}}, {"quantity": "the threshold at 0 K of dissociative ionisation, in eV", "methods_and_checks": ["A threshold is the least energy that an electron has to bring for the parts at rest, with no barrier or resonance calculated, and a negative one means that the step gives out energy. Single points in PySCF, in a triple-zeta basis with diffuse functions (quadruple zeta for CCSD(T)), on ωB97X-D3(BJ) structures, with a shared spin–orbit shift and, unless the value is vertical, zero-point energy. A member may never have been made. Each ion has the lowest form that any start reached. Other isomers weren't searched for, and may lie lower. The check that follows covers only the members that are marked as within it. On 16 measured thresholds of dissociative ionisation (of halomethanes, three hydrides and three carbonyls), ωB97M-V is off by a mean of 0.25 eV (2.1%), which passes the limit of 3% that was set beforehand, as do its trends."], "members": [{"member": "e⁻ + InHI2 → InHI⁺ + I + 2 e⁻ (X = H)", "ωB97M-V": 9.79, "PBE0-D3(BJ)": 9.87, "r²SCAN-D4": 9.91, "B2GP-PLYP-D3(BJ)": 9.84, "CCSD(T)": 9.81}, {"member": "e⁻ + InMeI2 → InMeI⁺ + I + 2 e⁻ (X = Me)", "ωB97M-V": 9.44, "PBE0-D3(BJ)": 9.49, "r²SCAN-D4": 9.53, "B2GP-PLYP-D3(BJ)": 9.47, "CCSD(T)": 9.47}, {"member": "e⁻ + InFI2 → InFI⁺ + I + 2 e⁻ (X = F)", "ωB97M-V": 10.52, "PBE0-D3(BJ)": 10.6, "r²SCAN-D4": 10.65, "B2GP-PLYP-D3(BJ)": 10.6, "CCSD(T)": 10.58}, {"member": "e⁻ + InClI2 → InClI⁺ + I + 2 e⁻ (X = Cl)", "ωB97M-V": 10.23, "PBE0-D3(BJ)": 10.31, "r²SCAN-D4": 10.35, "B2GP-PLYP-D3(BJ)": 10.29, "CCSD(T)": 10.27}, {"member": "e⁻ + InI3 → InI2⁺ + I + 2 e⁻ (X = I)", "ωB97M-V": 9.89, "PBE0-D3(BJ)": 9.95, "r²SCAN-D4": 9.98, "B2GP-PLYP-D3(BJ)": 9.9, "CCSD(T)": 9.9}], "agreement": {"margin": 0.05, "all methods": {"on_each_member's_sign": {"agree": 5, "disagree": 0}, "on_each_pair's_order": {"agree": 10, "disagree": 0}}, "PBE0-D3(BJ) against ωB97M-V": {"on_each_member's_sign": {"agree": 5, "disagree": 0}, "on_each_pair's_order": {"agree": 10, "disagree": 0}, "mean_difference": 0.07, "mean_absolute_difference_as_percent_of_the_mean_size": 0.7, "mean_absolute_difference_in_changes_between_members_as_percent_of_their_mean_size": 3.1}, "r²SCAN-D4 against ωB97M-V": {"on_each_member's_sign": {"agree": 5, "disagree": 0}, "on_each_pair's_order": {"agree": 10, "disagree": 0}, "mean_difference": 0.11, "mean_absolute_difference_as_percent_of_the_mean_size": 1.1, "mean_absolute_difference_in_changes_between_members_as_percent_of_their_mean_size": 4.2}, "B2GP-PLYP-D3(BJ) against ωB97M-V": {"on_each_member's_sign": {"agree": 5, "disagree": 0}, "on_each_pair's_order": {"agree": 10, "disagree": 0}, "mean_difference": 0.046, "mean_absolute_difference_as_percent_of_the_mean_size": 0.5, "mean_absolute_difference_in_changes_between_members_as_percent_of_their_mean_size": 6.5}, "CCSD(T) against ωB97M-V": {"on_each_member's_sign": {"agree": 5, "disagree": 0}, "on_each_pair's_order": {"agree": 10, "disagree": 0}, "mean_difference": 0.032, "mean_absolute_difference_as_percent_of_the_mean_size": 0.3, "mean_absolute_difference_in_changes_between_members_as_percent_of_their_mean_size": 4.6}}}, {"quantity": "the threshold at 0 K of dissociative attachment, with the electron on what remains, in eV", "methods_and_checks": ["A threshold is the least energy that an electron has to bring for the parts at rest, with no barrier or resonance calculated, and a negative one means that the step gives out energy. Single points in PySCF, in a triple-zeta basis with diffuse functions (quadruple zeta for CCSD(T)), on ωB97X-D3(BJ) structures, with a shared spin–orbit shift and, unless the value is vertical, zero-point energy. A member may never have been made. Each ion has the lowest form that any start reached. Other isomers weren't searched for, and may lie lower. Thresholds of attachment aren't checked against measurements."], "members": [{"member": "e⁻ + InHI2 → InHI⁻ + I (X = H)", "ωB97M-V": 0.42, "PBE0-D3(BJ)": 0.55, "r²SCAN-D4": 0.53, "B2GP-PLYP-D3(BJ)": 0.53, "CCSD(T)": 0.41}, {"member": "e⁻ + InMeI2 → InMeI⁻ + I (X = Me)", "ωB97M-V": 0.53, "PBE0-D3(BJ)": 0.69, "r²SCAN-D4": 0.66, "B2GP-PLYP-D3(BJ)": 0.64, "CCSD(T)": 0.5}, {"member": "e⁻ + InFI2 → InFI⁻ + I (X = F)", "ωB97M-V": -0.74, "PBE0-D3(BJ)": -0.6, "r²SCAN-D4": -0.61, "B2GP-PLYP-D3(BJ)": -0.67, "CCSD(T)": -0.73}, {"member": "e⁻ + InClI2 → InClI⁻ + I (X = Cl)", "ωB97M-V": -0.77, "PBE0-D3(BJ)": -0.64, "r²SCAN-D4": -0.66, "B2GP-PLYP-D3(BJ)": -0.7, "CCSD(T)": -0.77}, {"member": "e⁻ + InI3 → InI2⁻ + I (X = I)", "ωB97M-V": -0.79, "PBE0-D3(BJ)": -0.65, "r²SCAN-D4": -0.68, "B2GP-PLYP-D3(BJ)": -0.7, "CCSD(T)": -0.79}], "agreement": {"margin": 0.05, "all methods": {"on_each_member's_sign": {"agree": 5, "disagree": 0}, "on_each_pair's_order": {"agree": 7, "disagree": 0, "too_close_to_tell": 3}}, "PBE0-D3(BJ) against ωB97M-V": {"on_each_member's_sign": {"agree": 5, "disagree": 0}, "on_each_pair's_order": {"agree": 7, "disagree": 0, "too_close_to_tell": 3}, "mean_difference": 0.14, "mean_absolute_difference_as_percent_of_the_mean_size": 21.5, "mean_absolute_difference_in_changes_between_members_as_percent_of_their_mean_size": 1.8}, "r²SCAN-D4 against ωB97M-V": {"on_each_member's_sign": {"agree": 5, "disagree": 0}, "on_each_pair's_order": {"agree": 7, "disagree": 0, "too_close_to_tell": 3}, "mean_difference": 0.118, "mean_absolute_difference_as_percent_of_the_mean_size": 18.2, "mean_absolute_difference_in_changes_between_members_as_percent_of_their_mean_size": 1.6}, "B2GP-PLYP-D3(BJ) against ωB97M-V": {"on_each_member's_sign": {"agree": 5, "disagree": 0}, "on_each_pair's_order": {"agree": 7, "disagree": 0, "too_close_to_tell": 3}, "mean_difference": 0.09, "mean_absolute_difference_as_percent_of_the_mean_size": 13.8, "mean_absolute_difference_in_changes_between_members_as_percent_of_their_mean_size": 3.1}, "CCSD(T) against ωB97M-V": {"on_each_member's_sign": {"agree": 5, "disagree": 0}, "on_each_pair's_order": {"agree": 7, "disagree": 0, "too_close_to_tell": 3}, "mean_difference": -0.006, "mean_absolute_difference_as_percent_of_the_mean_size": 1.5, "mean_absolute_difference_in_changes_between_members_as_percent_of_their_mean_size": 2.3}}}]}